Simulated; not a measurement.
{"material": "amorphous Hf₂Lu₂O₇ on 4H-SiC", "family": "amorphous insulators on GaN and silicon carbide", "design": {"channel": "4H-SiC", "host": "Hf", "guest": "Lu", "share": 0.5, "nitrogen": 0}, "what": "one periodic stack of amorphous Hf₂Lu₂O₇ and 4H-SiC(0001), with two interfaces", "formula": "Hf16Lu16C120H24O68Si120", "method": "Quenched from the melt with the learned potential PET-MAD, and partly relaxed in r²SCAN with the channel's inner planes held. The barriers use this stack's line-up, HSE06 edges for the channel, and dielectric-dependent PBE0 edges for the vibrating glass. The channel is two mirrored halves, whose backs are capped with hydrogen and face each other across a gap.", "check_against_measurements": {"summary": "Barriers for holes were compared with 18 photoemission values from three groups, mostly of simple oxides on GaN. A change of insulator within one group's values was 0.63 eV off, against 1.03 eV for predicting no change, but among the metal oxides alone it was hardly better than predicting no change. Barriers for electrons failed the same check (1.6 eV off, no better than no change), and oxynitrides, the interface's own dipole and the other properties are unchecked.", "properties": {"barrier for holes": {"bar": "missed, with an error in a change of 0.63 eV, where 0.5 was allowed and predicting no change gives 1.03", "least_change_taken_as_resolved": "0.65 eV"}}, "failed": {"barrier for electrons": "an error in a change of 1.63 eV, against a bar of 0.50 and 1.60 for predicting no change"}}, "known_limit": "Against 12 measured cases on GaN and SiC, ten of this method's conduction edges were within about 0.8 eV, as often high as low. MgO's was about 3 eV too low, and that of an oxide of Al and Ti 1.5 eV too high. So a change in the barrier for electrons between insulators was no better than predicting none.", "caveats": ["By our own rule, a cell is partly crystallised if its cations' strongest Bragg peak is over half a perfect crystal's. Glassy ones have 0.15 to 0.4 of it, and some lie between.", "The hybrid's gaps of these glasses can miss those of real films by about 2 eV either way. Silica's is 9.9 eV against a measured 8.9 (Afanas'ev and Stesmans, 2000), and MgO's barriers on GaN are 2.3 eV for holes and 0.1 for electrons, against a measured 1.2 and 2.8 (Supardan and colleagues, 2019)."], "against_photoemission": "This very pair wasn't compared. In the check's Al₂Hf₂O₇ on 4H-SiC, the insulator's conduction edge over the channel's valence edge is 0.24 eV below one group's measured value, and the barrier for holes is 1.01 eV above one group's measured value. In the check's HfO₂ on 4H-SiC, the insulator's conduction edge over the channel's valence edge is 0.23 eV above one group's measured value, and the barrier for holes is 0.57 eV above one group's measured value. This design may miss by another amount.", "quench_ps": 14.1, "partly_crystallised": false, "strongest_bragg_peak_of_the_cations": 0.308, "barriers_ev": {"electrons": 0.973, "holes": 1.919}, "r2scan_gap_at_one_k_point_ev": 1.756, "largest_force_left_ev_angstrom": 0.079, "structure_from_learned_potential": {"lattice_angstrom": [[9.228, 5.328, 0.0], [-9.228, 5.328, 0.0], [0.0, 0.0, 43.67]], "sites_fractional": [["Si", 0.0003, 0.5065, 0.6291], ["Si", 0.1691, 0.8375, 0.6193], ["Si", 0.003, 0.0052, 0.6275], ["Si", 0.1649, 0.3333, 0.6291], ["Si", 0.3369, 0.6719, 0.6271], ["Si", 0.3348, 0.1732, 0.6291], ["Si", 0.5019, 0.5047, 0.6286], ["Si", 0.6665, 0.8402, 0.6258], ["Si", 0.5068, 0.0092, 0.6258], ["Si", 0.6721, 0.3393, 0.6293], ["Si", 0.8326, 0.6697, 0.627], ["Si", 0.8354, 0.1703, 0.6299], ["C", 0.1685, 0.6694, 0.6131], ["C", 0.3355, 0.0058, 0.6133], ["C", 0.1691, 0.1709, 0.613], ["C", 0.3339, 0.5025, 0.6142], ["C", 0.4996, 0.8383, 0.6119], ["C", 0.5035, 0.3384, 0.6142], ["C", 0.6672, 0.6708, 0.6131], ["C", 0.8357, 0.0048, 0.6131], ["C", 0.672, 0.1743, 0.6131], ["C", 0.8355, 0.505, 0.6134], ["C", 0.0006, 0.8354, 0.6129], ["C", 0.0012, 0.3391, 0.6147], ["Si", 0.1666, 0.666, 0.5691], ["Si", 0.3341, 0.0017, 0.5691], ["Si", 0.1672, 0.1683, 0.5702], ["Si", 0.3335, 0.4998, 0.5705], ["Si", 0.5002, 0.834, 0.5693], ["Si", 0.5006, 0.3346, 0.5707], ["Si", 0.6662, 0.6665, 0.5699], ["Si", 0.8339, 0.0017, 0.5701], ["Si", 0.6685, 0.1686, 0.5701], ["Si", 0.833, 0.4999, 0.5702], ["Si", 0.9993, 0.8334, 0.5689], ["Si", 0.9996, 0.3339, 0.5709], ["C", 0.1667, 0.5, 0.5556], ["C", 0.3333, 0.8333, 0.5556], ["C", 0.1667, 1.0, 0.5556], ["C", 0.3333, 0.3333, 0.5556], ["C", 0.5, 0.6667, 0.5556], ["C", 0.5, 0.1667, 0.5556], ["C", 0.6667, 0.5, 0.5556], ["C", 0.8333, 0.8333, 0.5556], ["C", 0.6667, 1.0, 0.5556], ["C", 0.8333, 0.3333, 0.5556], ["C", 0.0, 0.6667, 0.5556], ["C", 0.0, 0.1667, 0.5556], ["Si", 0.1667, 0.5, 0.5122], ["Si", 0.3333, 0.8333, 0.5122], ["Si", 0.1667, 1.0, 0.5122], ["Si", 0.3333, 0.3333, 0.5122], ["Si", 0.5, 0.6667, 0.5122], ["Si", 0.5, 0.1667, 0.5122], ["Si", 0.6667, 0.5, 0.5122], ["Si", 0.8333, 0.8333, 0.5122], ["Si", 0.6667, 1.0, 0.5122], ["Si", 0.8333, 0.3333, 0.5122], ["Si", 0.0, 0.6667, 0.5122], ["Si", 0.0, 0.1667, 0.5122], ["C", 0.1667, 0.6667, 0.4978], ["C", 0.3333, 0.0, 0.4978], ["C", 0.1667, 0.1667, 0.4978], ["C", 0.3333, 0.5, 0.4978], ["C", 0.5, 0.8333, 0.4978], ["C", 0.5, 0.3333, 0.4978], ["C", 0.6667, 0.6667, 0.4978], ["C", 0.8333, 0.0, 0.4978], ["C", 0.6667, 0.1667, 0.4978], ["C", 0.8333, 0.5, 0.4978], ["C", 0.0, 0.8333, 0.4978], ["C", 0.0, 0.3333, 0.4978], ["Si", 0.1667, 0.6667, 0.4545], ["Si", 0.3333, 0.0, 0.4545], ["Si", 0.1667, 0.1667, 0.4545], ["Si", 0.3333, 0.5, 0.4545], ["Si", 0.5, 0.8333, 0.4545], ["Si", 0.5, 0.3333, 0.4545], ["Si", 0.6667, 0.6667, 0.4545], ["Si", 0.8333, 0.0, 0.4545], ["Si", 0.6667, 0.1667, 0.4545], ["Si", 0.8333, 0.5, 0.4545], ["Si", 0.0, 0.8333, 0.4545], ["Si", 0.0, 0.3333, 0.4545], ["C", 1.0, 0.5, 0.4403], ["C", 0.1667, 0.8333, 0.4403], ["C", 0.0, 0.0, 0.4403], ["C", 0.1667, 0.3333, 0.4403], ["C", 0.3333, 0.6667, 0.4403], ["C", 0.3333, 0.1667, 0.4403], ["C", 0.5, 0.5, 0.4403], ["C", 0.6667, 0.8333, 0.4403], ["C", 0.5, 1.0, 0.4403], ["C", 0.6667, 0.3333, 0.4403], ["C", 0.8333, 0.6667, 0.4403], ["C", 0.8333, 0.1667, 0.4403], ["Si", 1.0, 0.5, 0.3969], ["Si", 0.1667, 0.8333, 0.3969], ["Si", 0.0, 0.0, 0.3969], ["Si", 0.1667, 0.3333, 0.3969], ["Si", 0.3333, 0.6667, 0.3969], ["Si", 0.3333, 0.1667, 0.3969], ["Si", 0.5, 0.5, 0.3969], ["Si", 0.6667, 0.8333, 0.3969], ["Si", 0.5, 1.0, 0.3969], ["Si", 0.6667, 0.3333, 0.3969], ["Si", 0.8333, 0.6667, 0.3969], ["Si", 0.8333, 0.1667, 0.3969], ["C", 0.1667, 0.6667, 0.3825], ["C", 0.3333, 0.0, 0.3825], ["C", 0.1667, 0.1667, 0.3825], ["C", 0.3333, 0.5, 0.3825], ["C", 0.5, 0.8333, 0.3825], ["C", 0.5, 0.3333, 0.3825], ["C", 0.6667, 0.6667, 0.3825], ["C", 0.8333, 0.0, 0.3825], ["C", 0.6667, 0.1667, 0.3825], ["C", 0.8333, 0.5, 0.3825], ["C", 0.0, 0.8333, 0.3825], ["C", 0.0, 0.3333, 0.3825], ["H", 0.1667, 0.6667, 0.358], ["H", 0.3333, 0.0, 0.358], ["H", 0.1667, 0.1667, 0.358], ["H", 0.3333, 0.5, 0.358], ["H", 0.5, 0.8333, 0.358], ["H", 0.5, 0.3333, 0.358], ["H", 0.6667, 0.6667, 0.358], ["H", 0.8333, 0.0, 0.358], ["H", 0.6667, 0.1667, 0.358], ["H", 0.8333, 0.5, 0.358], ["H", 0.0, 0.8333, 0.358], ["H", 0.0, 0.3333, 0.358], ["Si", 0.9988, 0.5019, 0.9999], ["Si", 0.1711, 0.8373, 0.0001], ["Si", 0.9973, 0.0003, 0.9992], ["Si", 0.1675, 0.3401, 0.999], ["Si", 0.3337, 0.6697, 0.9996], ["Si", 0.335, 0.1667, 0.9992], ["Si", 0.4969, 0.5017, 0.0], ["Si", 0.6655, 0.8348, 0.0001], ["Si", 0.5014, 0.0016, 0.9988], ["Si", 0.6687, 0.3326, 0.9994], ["Si", 0.8328, 0.667, 0.0022], ["Si", 0.834, 0.1673, 0.9985], ["C", 0.1672, 0.6692, 0.0141], ["C", 0.336, 0.0027, 0.0145], ["C", 0.1666, 0.169, 0.0124], ["C", 0.3326, 0.5023, 0.0145], ["C", 0.4999, 0.8354, 0.0141], ["C", 0.5003, 0.3346, 0.0134], ["C", 0.6646, 0.6673, 0.0146], ["C", 0.8335, 0.0014, 0.0142], ["C", 0.6681, 0.1665, 0.0135], ["C", 0.8322, 0.5001, 0.0152], ["C", 0.0019, 0.8363, 0.014], ["C", 0.9996, 0.3337, 0.0138], ["Si", 0.1669, 0.6672, 0.0574], ["Si", 0.3341, 0.0006, 0.0576], ["Si", 0.1665, 0.1672, 0.0569], ["Si", 0.333, 0.5002, 0.0576], ["Si", 0.4999, 0.8339, 0.0574], ["Si", 0.5001, 0.3335, 0.0572], ["Si", 0.6658, 0.6665, 0.0578], ["Si", 0.8335, 0.0006, 0.0574], ["Si", 0.6671, 0.1665, 0.0572], ["Si", 0.833, 0.4996, 0.0579], ["Si", 0.0007, 0.8342, 0.0576], ["Si", 0.9998, 0.333, 0.0572], ["C", 0.1667, 0.5, 0.0719], ["C", 0.3333, 0.8333, 0.0719], ["C", 0.1667, 1.0, 0.0719], ["C", 0.3333, 0.3333, 0.0719], ["C", 0.5, 0.6667, 0.0719], ["C", 0.5, 0.1667, 0.0719], ["C", 0.6667, 0.5, 0.0719], ["C", 0.8333, 0.8333, 0.0719], ["C", 0.6667, 1.0, 0.0719], ["C", 0.8333, 0.3333, 0.0719], ["C", 0.0, 0.6667, 0.0719], ["C", 0.0, 0.1667, 0.0719], ["Si", 0.1667, 0.5, 0.1153], ["Si", 0.3333, 0.8333, 0.1153], ["Si", 0.1667, 1.0, 0.1153], ["Si", 0.3333, 0.3333, 0.1153], ["Si", 0.5, 0.6667, 0.1153], ["Si", 0.5, 0.1667, 0.1153], ["Si", 0.6667, 0.5, 0.1153], ["Si", 0.8333, 0.8333, 0.1153], ["Si", 0.6667, 1.0, 0.1153], ["Si", 0.8333, 0.3333, 0.1153], ["Si", 0.0, 0.6667, 0.1153], ["Si", 0.0, 0.1667, 0.1153], ["C", 0.1667, 0.6667, 0.1298], ["C", 0.3333, 0.0, 0.1298], ["C", 0.1667, 0.1667, 0.1298], ["C", 0.3333, 0.5, 0.1298], ["C", 0.5, 0.8333, 0.1298], ["C", 0.5, 0.3333, 0.1298], ["C", 0.6667, 0.6667, 0.1298], ["C", 0.8333, 0.0, 0.1298], ["C", 0.6667, 0.1667, 0.1298], ["C", 0.8333, 0.5, 0.1298], ["C", 0.0, 0.8333, 0.1298], ["C", 0.0, 0.3333, 0.1298], ["Si", 0.1667, 0.6667, 0.173], ["Si", 0.3333, 0.0, 0.173], ["Si", 0.1667, 0.1667, 0.173], ["Si", 0.3333, 0.5, 0.173], ["Si", 0.5, 0.8333, 0.173], ["Si", 0.5, 0.3333, 0.173], ["Si", 0.6667, 0.6667, 0.173], ["Si", 0.8333, 0.0, 0.173], ["Si", 0.6667, 0.1667, 0.173], ["Si", 0.8333, 0.5, 0.173], ["Si", 0.0, 0.8333, 0.173], ["Si", 0.0, 0.3333, 0.173], ["C", 1.0, 0.5, 0.1873], ["C", 0.1667, 0.8333, 0.1873], ["C", 0.0, 0.0, 0.1873], ["C", 0.1667, 0.3333, 0.1873], ["C", 0.3333, 0.6667, 0.1873], ["C", 0.3333, 0.1667, 0.1873], ["C", 0.5, 0.5, 0.1873], ["C", 0.6667, 0.8333, 0.1873], ["C", 0.5, 1.0, 0.1873], ["C", 0.6667, 0.3333, 0.1873], ["C", 0.8333, 0.6667, 0.1873], ["C", 0.8333, 0.1667, 0.1873], ["Si", 1.0, 0.5, 0.2306], ["Si", 0.1667, 0.8333, 0.2306], ["Si", 0.0, 0.0, 0.2306], ["Si", 0.1667, 0.3333, 0.2306], ["Si", 0.3333, 0.6667, 0.2306], ["Si", 0.3333, 0.1667, 0.2306], ["Si", 0.5, 0.5, 0.2306], ["Si", 0.6667, 0.8333, 0.2306], ["Si", 0.5, 1.0, 0.2306], ["Si", 0.6667, 0.3333, 0.2306], ["Si", 0.8333, 0.6667, 0.2306], ["Si", 0.8333, 0.1667, 0.2306], ["C", 0.1667, 0.6667, 0.2451], ["C", 0.3333, 0.0, 0.2451], ["C", 0.1667, 0.1667, 0.2451], ["C", 0.3333, 0.5, 0.2451], ["C", 0.5, 0.8333, 0.2451], ["C", 0.5, 0.3333, 0.2451], ["C", 0.6667, 0.6667, 0.2451], ["C", 0.8333, 0.0, 0.2451], ["C", 0.6667, 0.1667, 0.2451], ["C", 0.8333, 0.5, 0.2451], ["C", 0.0, 0.8333, 0.2451], ["C", 0.0, 0.3333, 0.2451], ["H", 0.1667, 0.6667, 0.2696], ["H", 0.3333, 0.0, 0.2696], ["H", 0.1667, 0.1667, 0.2696], ["H", 0.3333, 0.5, 0.2696], ["H", 0.5, 0.8333, 0.2696], ["H", 0.5, 0.3333, 0.2696], ["H", 0.6667, 0.6667, 0.2696], ["H", 0.8333, 0.0, 0.2696], ["H", 0.6667, 0.1667, 0.2696], ["H", 0.8333, 0.5, 0.2696], ["H", 0.0, 0.8333, 0.2696], ["H", 0.0, 0.3333, 0.2696], ["Lu", 0.5037, 0.3255, 0.6955], ["O", 0.335, 0.6777, 0.6645], ["Lu", 0.2787, 0.2468, 0.7646], ["O", 0.0276, 0.0486, 0.8523], ["O", 0.5022, 0.6737, 0.903], ["O", 0.3385, 0.0849, 0.7776], ["Hf", 0.9383, 0.6751, 0.8202], ["O", 0.338, 0.6664, 0.9625], ["O", 0.8298, 0.6776, 0.6648], ["O", 0.9368, 0.5387, 0.851], ["Lu", 0.7573, 0.1932, 0.7096], ["Lu", 0.602, 0.0925, 0.8738], ["O", 0.9762, 0.6134, 0.9096], ["O", 0.8364, 0.1603, 0.9603], ["Hf", 0.3489, 0.9992, 0.9317], ["Hf", 0.461, 0.8682, 0.6928], ["O", 0.2506, 0.5731, 0.738], ["O", 0.6627, 0.5277, 0.8925], ["O", 0.4917, 0.5278, 0.8484], ["Lu", 0.0572, 0.415, 0.7594], ["O", 0.9845, 0.1649, 0.9108], ["Lu", 0.2594, 0.4543, 0.83], ["O", 0.8299, 0.6676, 0.9647], ["Hf", 0.4597, 0.7346, 0.7579], ["O", 0.9906, 0.4982, 0.9636], ["O", 0.0175, 0.7503, 0.7273], ["Hf", 0.8389, 0.3386, 0.8319], ["O", 0.0252, 0.3288, 0.8431], ["O", 0.1173, 0.8094, 0.8482], ["O", 0.4238, 0.0167, 0.837], ["Lu", 0.203, 0.0255, 0.8628], ["O", 0.6838, 0.2555, 0.792], ["O", 0.1635, 0.9986, 0.911], ["O", 0.7512, 0.117, 0.8371], ["O", 0.3475, 0.2346, 0.8387], ["O", 0.8412, 0.8902, 0.7139], ["O", 0.5203, 0.384, 0.7834], ["O", 0.2981, 0.8445, 0.8996], ["O", 0.8123, 0.2655, 0.8873], ["O", 0.6712, 0.8443, 0.9629], ["Lu", 0.3019, 0.4981, 0.6969], ["O", 0.3163, 0.3242, 0.7196], ["O", 0.7126, 0.5625, 0.7183], ["O", 0.6481, 0.8366, 0.6628], ["O", 0.5068, 0.5139, 0.6669], ["O", 0.5157, 0.0211, 0.6626], ["Hf", 0.6736, 0.7146, 0.8787], ["O", 0.2436, 0.639, 0.8422], ["O", 0.8293, 0.8178, 0.9103], ["O", 0.6053, 0.9755, 0.7236], ["O", 0.8839, 0.4358, 0.7299], ["Lu", 0.1765, 0.1851, 0.9332], ["O", 0.0065, 0.5377, 0.6659], ["Hf", 0.7265, 0.4152, 0.7619], ["Lu", 0.6038, 0.6062, 0.8034], ["O", 0.112, 0.0318, 0.7437], ["O", 0.1768, 0.3547, 0.9608], ["Hf", 0.6888, 0.7212, 0.6938], ["O", 0.1604, 0.3258, 0.6664], ["O", 0.456, 0.1604, 0.8978], ["Hf", 0.9158, 0.1366, 0.8653], ["O", 0.6294, 0.3066, 0.8477], ["Hf", 0.806, 0.9804, 0.9323], ["Lu", 0.8884, 0.828, 0.7551], ["O", 0.8364, 0.1684, 0.6667], ["O", 0.3052, 0.8904, 0.7102], ["O", 0.0087, 0.9978, 0.6635], ["O", 0.3619, 0.8444, 0.7703], ["O", 0.1704, 0.5075, 0.9048], ["Hf", 0.1364, 0.6554, 0.8809], ["O", 0.1818, 0.8521, 0.9623], ["O", 0.6715, 0.3327, 0.9621], ["O", 0.6859, 0.3517, 0.6667], ["O", 0.9881, 0.9966, 0.9606], ["O", 0.1723, 0.3391, 0.7874], ["O", 0.493, 0.5047, 0.9617], ["Hf", 0.9063, 0.5873, 0.6993], ["O", 0.9309, 0.4746, 0.793], ["O", 0.7975, 0.6201, 0.7819], ["O", 0.3309, 0.1558, 0.9613], ["Hf", 0.2182, 0.9055, 0.7486], ["O", 0.7835, 0.721, 0.8374], ["Lu", 0.954, 0.3626, 0.9267], ["Lu", 0.2851, 0.819, 0.8157], ["Hf", 0.3466, 0.5426, 0.93], ["O", 0.965, 0.2334, 0.729], ["O", 0.502, 0.6927, 0.7131], ["Hf", 0.486, 0.3556, 0.8737], ["O", 0.6038, 0.2662, 0.7299], ["O", 0.6649, 0.7767, 0.7694], ["O", 0.0937, 0.8036, 0.7886], ["O", 0.7145, 0.9633, 0.8891], ["O", 0.3435, 0.3569, 0.9054], ["O", 0.3439, 0.1747, 0.6657], ["Hf", 0.4878, 0.1966, 0.8101], ["Lu", 0.9983, 0.7934, 0.9324], ["O", 0.406, 0.6114, 0.7945], ["Lu", 0.0499, 0.1211, 0.7025], ["Lu", 0.6683, 0.498, 0.9398], ["O", 0.4929, 0.0023, 0.9612]]}, "structure_after_r2scan": {"lattice_angstrom": [[9.228, 5.328, 0.0], [-9.228, 5.328, 0.0], [0.0, 0.0, 43.67]], "sites_fractional": [["Si", 0.9997, 0.5022, 0.6285], ["Si", 0.1676, 0.8344, 0.6195], ["Si", 0.0009, 0.0004, 0.6272], ["Si", 0.1625, 0.3282, 0.6289], ["Si", 0.3349, 0.667, 0.6272], ["Si", 0.3325, 0.168, 0.6289], ["Si", 0.5003, 0.4997, 0.6287], ["Si", 0.6657, 0.8364, 0.6264], ["Si", 0.5056, 0.0053, 0.6265], ["Si", 0.6718, 0.3366, 0.6292], ["Si", 0.8323, 0.6659, 0.627], ["Si", 0.8336, 0.1665, 0.6293], ["C", 0.1678, 0.6667, 0.6131], ["C", 0.335, 0.0021, 0.6133], ["C", 0.1672, 0.1665, 0.613], ["C", 0.3325, 0.4983, 0.6143], ["C", 0.4989, 0.8349, 0.6124], ["C", 0.5021, 0.3342, 0.6144], ["C", 0.6663, 0.6674, 0.6135], ["C", 0.834, 0.001, 0.6131], ["C", 0.6698, 0.1707, 0.6132], ["C", 0.8348, 0.5018, 0.6132], ["C", 0.9993, 0.8319, 0.6126], ["C", 0.0, 0.3353, 0.6143], ["Si", 0.1666, 0.6659, 0.5691], ["Si", 0.334, 0.001, 0.5692], ["Si", 0.1669, 0.1674, 0.5702], ["Si", 0.3334, 0.4991, 0.5705], ["Si", 0.5001, 0.8336, 0.5696], ["Si", 0.5004, 0.3338, 0.5707], ["Si", 0.6661, 0.666, 0.5701], ["Si", 0.8335, 0.0009, 0.5702], ["Si", 0.668, 0.1679, 0.5703], ["Si", 0.8328, 0.4993, 0.5701], ["Si", 0.9992, 0.8328, 0.5689], ["Si", 0.9994, 0.3332, 0.5708], ["C", 0.1667, 0.5, 0.5556], ["C", 0.3333, 0.8333, 0.5556], ["C", 0.1667, 1.0, 0.5556], ["C", 0.3333, 0.3333, 0.5556], ["C", 0.5, 0.6667, 0.5556], ["C", 0.5, 0.1667, 0.5556], ["C", 0.6667, 0.5, 0.5556], ["C", 0.8333, 0.8333, 0.5556], ["C", 0.6667, 1.0, 0.5556], ["C", 0.8333, 0.3333, 0.5556], ["C", 0.0, 0.6667, 0.5556], ["C", 0.0, 0.1667, 0.5556], ["Si", 0.1667, 0.5, 0.5122], ["Si", 0.3333, 0.8333, 0.5122], ["Si", 0.1667, 1.0, 0.5122], ["Si", 0.3333, 0.3333, 0.5122], ["Si", 0.5, 0.6667, 0.5122], ["Si", 0.5, 0.1667, 0.5122], ["Si", 0.6667, 0.5, 0.5122], ["Si", 0.8333, 0.8333, 0.5122], ["Si", 0.6667, 1.0, 0.5122], ["Si", 0.8333, 0.3333, 0.5122], ["Si", 0.0, 0.6667, 0.5122], ["Si", 0.0, 0.1667, 0.5122], ["C", 0.1667, 0.6667, 0.4978], ["C", 0.3333, 0.0, 0.4978], ["C", 0.1667, 0.1667, 0.4978], ["C", 0.3333, 0.5, 0.4978], ["C", 0.5, 0.8333, 0.4978], ["C", 0.5, 0.3333, 0.4978], ["C", 0.6667, 0.6667, 0.4978], ["C", 0.8333, 0.0, 0.4978], ["C", 0.6667, 0.1667, 0.4978], ["C", 0.8333, 0.5, 0.4978], ["C", 0.0, 0.8333, 0.4978], ["C", 0.0, 0.3333, 0.4978], ["Si", 0.1667, 0.6667, 0.4545], ["Si", 0.3333, 0.0, 0.4545], ["Si", 0.1667, 0.1667, 0.4545], ["Si", 0.3333, 0.5, 0.4545], ["Si", 0.5, 0.8333, 0.4545], ["Si", 0.5, 0.3333, 0.4545], ["Si", 0.6667, 0.6667, 0.4545], ["Si", 0.8333, 0.0, 0.4545], ["Si", 0.6667, 0.1667, 0.4545], ["Si", 0.8333, 0.5, 0.4545], ["Si", 0.0, 0.8333, 0.4545], ["Si", 0.0, 0.3333, 0.4545], ["C", 1.0, 0.5, 0.4403], ["C", 0.1667, 0.8333, 0.4403], ["C", 0.0, 0.0, 0.4403], ["C", 0.1667, 0.3333, 0.4403], ["C", 0.3333, 0.6667, 0.4403], ["C", 0.3333, 0.1667, 0.4403], ["C", 0.5, 0.5, 0.4403], ["C", 0.6667, 0.8333, 0.4403], ["C", 0.5, 1.0, 0.4403], ["C", 0.6667, 0.3333, 0.4403], ["C", 0.8333, 0.6667, 0.4403], ["C", 0.8333, 0.1667, 0.4403], ["Si", 1.0, 0.5, 0.3969], ["Si", 0.1667, 0.8333, 0.3969], ["Si", 0.0, 0.0, 0.3969], ["Si", 0.1667, 0.3333, 0.3969], ["Si", 0.3333, 0.6667, 0.3969], ["Si", 0.3333, 0.1667, 0.3969], ["Si", 0.5, 0.5, 0.3969], ["Si", 0.6667, 0.8333, 0.3969], ["Si", 0.5, 1.0, 0.3969], ["Si", 0.6667, 0.3333, 0.3969], ["Si", 0.8333, 0.6667, 0.3969], ["Si", 0.8333, 0.1667, 0.3969], ["C", 0.1667, 0.6667, 0.3825], ["C", 0.3333, 0.0, 0.3825], ["C", 0.1667, 0.1667, 0.3825], ["C", 0.3333, 0.5, 0.3825], ["C", 0.5, 0.8333, 0.3825], ["C", 0.5, 0.3333, 0.3825], ["C", 0.6667, 0.6667, 0.3825], ["C", 0.8333, 0.0, 0.3825], ["C", 0.6667, 0.1667, 0.3825], ["C", 0.8333, 0.5, 0.3825], ["C", 0.0, 0.8333, 0.3825], ["C", 0.0, 0.3333, 0.3825], ["H", 0.1667, 0.6667, 0.358], ["H", 0.3333, 0.0, 0.358], ["H", 0.1667, 0.1667, 0.358], ["H", 0.3333, 0.5, 0.358], ["H", 0.5, 0.8333, 0.358], ["H", 0.5, 0.3333, 0.358], ["H", 0.6667, 0.6667, 0.358], ["H", 0.8333, 0.0, 0.358], ["H", 0.6667, 0.1667, 0.358], ["H", 0.8333, 0.5, 0.358], ["H", 0.0, 0.8333, 0.358], ["H", 0.0, 0.3333, 0.358], ["Si", 0.998, 0.4993, 0.0001], ["Si", 0.1683, 0.8331, 0.0011], ["Si", 0.9952, 0.9961, 0.9999], ["Si", 0.1661, 0.3361, 0.9997], ["Si", 0.332, 0.666, 0.9999], ["Si", 0.3332, 0.1628, 0.9997], ["Si", 0.4959, 0.4989, 0.0004], ["Si", 0.6637, 0.8316, 0.0007], ["Si", 0.4995, 0.9982, 0.9993], ["Si", 0.6677, 0.3307, 0.9994], ["Si", 0.8325, 0.6643, 0.0026], ["Si", 0.8322, 0.1637, 0.999], ["C", 0.1661, 0.666, 0.0144], ["C", 0.3344, 0.9994, 0.0149], ["C", 0.1652, 0.1656, 0.0128], ["C", 0.3316, 0.4994, 0.0147], ["C", 0.4982, 0.8324, 0.0143], ["C", 0.499, 0.3319, 0.0134], ["C", 0.6641, 0.6648, 0.0146], ["C", 0.8318, 0.9984, 0.0145], ["C", 0.6666, 0.1644, 0.0135], ["C", 0.8314, 0.4975, 0.0154], ["C", 0.0003, 0.8332, 0.0146], ["C", 0.9983, 0.331, 0.0139], ["Si", 0.1667, 0.6665, 0.0575], ["Si", 0.3339, 1.0, 0.0577], ["Si", 0.1662, 0.1665, 0.057], ["Si", 0.3329, 0.4998, 0.0577], ["Si", 0.4995, 0.8333, 0.0575], ["Si", 0.4999, 0.333, 0.0572], ["Si", 0.6657, 0.6661, 0.0578], ["Si", 0.8332, 0.0, 0.0576], ["Si", 0.6668, 0.1662, 0.0571], ["Si", 0.8328, 0.499, 0.0579], ["Si", 0.0002, 0.8335, 0.0578], ["Si", 0.9995, 0.3326, 0.0572], ["C", 0.1667, 0.5, 0.0719], ["C", 0.3333, 0.8333, 0.0719], ["C", 0.1667, 1.0, 0.0719], ["C", 0.3333, 0.3333, 0.0719], ["C", 0.5, 0.6667, 0.0719], ["C", 0.5, 0.1667, 0.0719], ["C", 0.6667, 0.5, 0.0719], ["C", 0.8333, 0.8333, 0.0719], ["C", 0.6667, 1.0, 0.0719], ["C", 0.8333, 0.3333, 0.0719], ["C", 0.0, 0.6667, 0.0719], ["C", 0.0, 0.1667, 0.0719], ["Si", 0.1667, 0.5, 0.1153], ["Si", 0.3333, 0.8333, 0.1153], ["Si", 0.1667, 1.0, 0.1153], ["Si", 0.3333, 0.3333, 0.1153], ["Si", 0.5, 0.6667, 0.1153], ["Si", 0.5, 0.1667, 0.1153], ["Si", 0.6667, 0.5, 0.1153], ["Si", 0.8333, 0.8333, 0.1153], ["Si", 0.6667, 1.0, 0.1153], ["Si", 0.8333, 0.3333, 0.1153], ["Si", 0.0, 0.6667, 0.1153], ["Si", 0.0, 0.1667, 0.1153], ["C", 0.1667, 0.6667, 0.1298], ["C", 0.3333, 0.0, 0.1298], ["C", 0.1667, 0.1667, 0.1298], ["C", 0.3333, 0.5, 0.1298], ["C", 0.5, 0.8333, 0.1298], ["C", 0.5, 0.3333, 0.1298], ["C", 0.6667, 0.6667, 0.1298], ["C", 0.8333, 0.0, 0.1298], ["C", 0.6667, 0.1667, 0.1298], ["C", 0.8333, 0.5, 0.1298], ["C", 0.0, 0.8333, 0.1298], ["C", 0.0, 0.3333, 0.1298], ["Si", 0.1667, 0.6667, 0.173], ["Si", 0.3333, 0.0, 0.173], ["Si", 0.1667, 0.1667, 0.173], ["Si", 0.3333, 0.5, 0.173], ["Si", 0.5, 0.8333, 0.173], ["Si", 0.5, 0.3333, 0.173], ["Si", 0.6667, 0.6667, 0.173], ["Si", 0.8333, 0.0, 0.173], ["Si", 0.6667, 0.1667, 0.173], ["Si", 0.8333, 0.5, 0.173], ["Si", 0.0, 0.8333, 0.173], ["Si", 0.0, 0.3333, 0.173], ["C", 1.0, 0.5, 0.1873], ["C", 0.1667, 0.8333, 0.1873], ["C", 0.0, 0.0, 0.1873], ["C", 0.1667, 0.3333, 0.1873], ["C", 0.3333, 0.6667, 0.1873], ["C", 0.3333, 0.1667, 0.1873], ["C", 0.5, 0.5, 0.1873], ["C", 0.6667, 0.8333, 0.1873], ["C", 0.5, 1.0, 0.1873], ["C", 0.6667, 0.3333, 0.1873], ["C", 0.8333, 0.6667, 0.1873], ["C", 0.8333, 0.1667, 0.1873], ["Si", 1.0, 0.5, 0.2306], ["Si", 0.1667, 0.8333, 0.2306], ["Si", 0.0, 0.0, 0.2306], ["Si", 0.1667, 0.3333, 0.2306], ["Si", 0.3333, 0.6667, 0.2306], ["Si", 0.3333, 0.1667, 0.2306], ["Si", 0.5, 0.5, 0.2306], ["Si", 0.6667, 0.8333, 0.2306], ["Si", 0.5, 1.0, 0.2306], ["Si", 0.6667, 0.3333, 0.2306], ["Si", 0.8333, 0.6667, 0.2306], ["Si", 0.8333, 0.1667, 0.2306], ["C", 0.1667, 0.6667, 0.2451], ["C", 0.3333, 0.0, 0.2451], ["C", 0.1667, 0.1667, 0.2451], ["C", 0.3333, 0.5, 0.2451], ["C", 0.5, 0.8333, 0.2451], ["C", 0.5, 0.3333, 0.2451], ["C", 0.6667, 0.6667, 0.2451], ["C", 0.8333, 0.0, 0.2451], ["C", 0.6667, 0.1667, 0.2451], ["C", 0.8333, 0.5, 0.2451], ["C", 0.0, 0.8333, 0.2451], ["C", 0.0, 0.3333, 0.2451], ["H", 0.1667, 0.6667, 0.2696], ["H", 0.3333, 0.0, 0.2696], ["H", 0.1667, 0.1667, 0.2696], ["H", 0.3333, 0.5, 0.2696], ["H", 0.5, 0.8333, 0.2696], ["H", 0.5, 0.3333, 0.2696], ["H", 0.6667, 0.6667, 0.2696], ["H", 0.8333, 0.0, 0.2696], ["H", 0.6667, 0.1667, 0.2696], ["H", 0.8333, 0.5, 0.2696], ["H", 0.0, 0.8333, 0.2696], ["H", 0.0, 0.3333, 0.2696], ["Lu", 0.5012, 0.3121, 0.6955], ["O", 0.3319, 0.6667, 0.6646], ["Lu", 0.2762, 0.2228, 0.7645], ["O", 0.0236, 0.0299, 0.8543], ["O", 0.489, 0.6632, 0.9031], ["O", 0.3261, 0.0544, 0.7798], ["Hf", 0.9253, 0.6826, 0.8244], ["O", 0.3348, 0.6593, 0.9628], ["O", 0.8281, 0.6673, 0.6649], ["O", 0.9223, 0.5232, 0.8462], ["Lu", 0.7526, 0.1705, 0.7092], ["Lu", 0.5977, 0.0803, 0.8743], ["O", 0.9567, 0.585, 0.9081], ["O", 0.8345, 0.1533, 0.9609], ["Hf", 0.3419, 0.9882, 0.9333], ["Hf", 0.4603, 0.8543, 0.6924], ["O", 0.2505, 0.5518, 0.7375], ["O", 0.6535, 0.5188, 0.8921], ["O", 0.4765, 0.5067, 0.8484], ["Lu", 0.0544, 0.3824, 0.7569], ["O", 0.9802, 0.1535, 0.9111], ["Lu", 0.2502, 0.4357, 0.8293], ["O", 0.8328, 0.6639, 0.9651], ["Hf", 0.4523, 0.7134, 0.7574], ["O", 0.9924, 0.4971, 0.9637], ["O", 0.012, 0.7184, 0.7278], ["Hf", 0.8312, 0.3176, 0.8292], ["O", 0.0181, 0.3131, 0.8437], ["O", 0.1088, 0.7953, 0.8506], ["O", 0.4114, 0.9946, 0.8387], ["Lu", 0.2061, 0.0128, 0.8653], ["O", 0.6647, 0.2263, 0.7928], ["O", 0.1545, 0.987, 0.9125], ["O", 0.7456, 0.0994, 0.8377], ["O", 0.3381, 0.2178, 0.8399], ["O", 0.8434, 0.8731, 0.7148], ["O", 0.5075, 0.358, 0.7835], ["O", 0.269, 0.8185, 0.9029], ["O", 0.803, 0.2451, 0.8891], ["O", 0.6672, 0.8388, 0.9634], ["Lu", 0.3042, 0.4843, 0.6958], ["O", 0.309, 0.3036, 0.7194], ["O", 0.7117, 0.5528, 0.7196], ["O", 0.6467, 0.8294, 0.6636], ["O", 0.5041, 0.5027, 0.6672], ["O", 0.5137, 0.0133, 0.6636], ["Hf", 0.6642, 0.711, 0.8802], ["O", 0.2331, 0.6211, 0.8427], ["O", 0.8184, 0.7957, 0.9127], ["O", 0.5991, 0.9549, 0.7248], ["O", 0.8744, 0.4072, 0.7278], ["Lu", 0.1715, 0.1759, 0.9339], ["O", 0.0063, 0.5282, 0.6654], ["Hf", 0.7238, 0.3868, 0.7624], ["Lu", 0.59, 0.579, 0.8036], ["O", 0.1129, 0.0084, 0.7428], ["O", 0.1749, 0.3467, 0.9615], ["Hf", 0.6899, 0.7111, 0.6936], ["O", 0.1571, 0.316, 0.6661], ["O", 0.4428, 0.139, 0.8976], ["Hf", 0.9115, 0.121, 0.8658], ["O", 0.6213, 0.2866, 0.8483], ["Hf", 0.8066, 0.9696, 0.9335], ["Lu", 0.8783, 0.789, 0.7547], ["O", 0.831, 0.1614, 0.6659], ["O", 0.3027, 0.8713, 0.7106], ["O", 0.0023, 0.9843, 0.6631], ["O", 0.3456, 0.8145, 0.771], ["O", 0.1601, 0.4903, 0.906], ["Hf", 0.1262, 0.634, 0.8814], ["O", 0.175, 0.8442, 0.9634], ["O", 0.6712, 0.3332, 0.962], ["O", 0.6868, 0.3514, 0.6668], ["O", 0.9845, 0.9899, 0.9614], ["O", 0.1669, 0.3121, 0.787], ["O", 0.4914, 0.5013, 0.962], ["Hf", 0.8954, 0.5612, 0.6984], ["O", 0.9183, 0.4128, 0.7879], ["O", 0.7897, 0.5844, 0.786], ["O", 0.3269, 0.1472, 0.9618], ["Hf", 0.2093, 0.879, 0.7486], ["O", 0.7644, 0.7172, 0.8381], ["Lu", 0.9428, 0.35, 0.9278], ["Lu", 0.2694, 0.8, 0.8161], ["Hf", 0.3392, 0.5312, 0.931], ["O", 0.9573, 0.202, 0.7275], ["O", 0.5011, 0.6785, 0.7128], ["Hf", 0.4804, 0.344, 0.8742], ["O", 0.5957, 0.245, 0.7297], ["O", 0.6563, 0.7433, 0.7685], ["O", 0.0736, 0.7851, 0.7896], ["O", 0.7107, 0.9434, 0.8894], ["O", 0.3418, 0.3452, 0.9067], ["O", 0.3389, 0.1655, 0.6656], ["Hf", 0.474, 0.1753, 0.8115], ["Lu", 0.9978, 0.7735, 0.9315], ["O", 0.3972, 0.5922, 0.7947], ["Lu", 0.0579, 0.1041, 0.7026], ["Lu", 0.6679, 0.4991, 0.9396], ["O", 0.4897, 0.996, 0.9617]]}, "definitions": "The barrier for holes is the channel's valence edge less the insulator's, and that for electrons is the insulator's conduction edge less the channel's. By our own rule, the glass's valence edge passes over one filled level for every 20 anions, which in oxides usually puts it 0.2 to 0.7 eV under the highest, and with nitrogen can put it further. Its conduction edge passes over up to as many empty levels that are spread over fewer than ten atoms.", "run_times": ["r²SCAN and HSE06 on the channel's crystal (8 atoms): 8 s on 16 vCPUs (Intel Xeon).", "melt, quench and vibrations of the glass with PET-MAD, 6 runs (99 atoms): 1,200 to 2,535 s each on 4 vCPUs (AMD EPYC, Intel Xeon).", "r²SCAN relaxation of the glass in the DFT code, 6 runs (99 atoms): 207 to 644 s each on 16 vCPUs (AMD EPYC, Intel Xeon).", "levels of the glass in the DFT code, once with HSE06 and twice with dielectric-dependent PBE0, 6 runs (99 atoms): 538 to 1,775 s each on 16 vCPUs (AMD EPYC, Intel Xeon).", "melt and quench of the insulator on the channel with PET-MAD, 10 runs (268 atoms): 843 to 1,823 s each on 16 vCPUs (AMD EPYC, Intel Xeon).", "r²SCAN relaxation of the stack in the DFT code, 10 runs (364 atoms): 290 to 634 s each on 16 vCPUs (Intel Xeon)."]}